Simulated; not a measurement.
{"series": "dissociative adsorption, as the face changes (reaction: C₃H₈(g) → CH(CH₃)₂* + H*; crystal: 4H-SiC; cover of the other sites: H; site: an atom of a step's edge and the lower terrace's nearest)", "what_changes": "the face", "about": "These values are gathered from the members' own records, and the series may have further members that aren't given here. A pair of members is compared in the methods that have both. The methods disagree on it if two put it in opposite orders, each by more than any stated margin, and it's otherwise too close to tell if one is within that margin. Signs are counted likewise. A percentage is null where the mean size is within the margin. Agreement between methods doesn't show that they're right.", "quantities": [{"quantity": "the barrier from the lowest earlier minimum on the surface to the saddle, in eV", "methods_and_checks": ["Plane-wave PAW DFT on slabs in the DFT code, with no zero-point terms. A learned potential proposed the structures, r²SCAN+rVV10 converged them, and any other method is a single point on those. This sort of step missed our check against measurements. Against 3 measured activation energies of hydrides' and HCl's sticking on Si(001) and Ge(001), with zero-point terms added and the lowest of our mechanisms for each, r²SCAN+rVV10 was off by 0.33 eV on average (98% of their mean size), and too low in each. On the same structures the error was 0.26 eV (77%) in HSE06-D3(BJ), 0.21 eV (62%) in rev-vdW-DF2, 0.19 eV (57%) in RPBE. An apparent activation energy of sticking is only a rough measure of the saddle's energy from the gas. RPBE has no dispersion term, so can put a state that dispersion binds, as it does a large adsorbed molecule, far too high. The methods' agreement is therefore also counted without it."], "members": [{"member": "(000-1) with bilayer steps, at an atom of a step's edge and the lower terrace's nearest (bare Si and bare C)", "r²SCAN+rVV10": 0.69, "HSE06-D3(BJ)": 0.56, "rev-vdW-DF2": 0.54, "RPBE": 1.07}, {"member": "(0001) with bilayer steps, at an atom of a step's edge and the lower terrace's nearest (bare C and bare Si)", "r²SCAN+rVV10": 0.66, "HSE06-D3(BJ)": 0.47, "rev-vdW-DF2": 0.52, "RPBE": 1.19}], "agreement": {"margin": 0.03, "all methods but RPBE": {"on_each_member's_sign": {"agree": 2, "disagree": 0}, "on_each_pair's_order": {"agree": 0, "disagree": 0, "too_close_to_tell": 1}}, "all methods": {"on_each_member's_sign": {"agree": 2, "disagree": 0}, "on_each_pair's_order": {"agree": 0, "disagree": 1}}, "HSE06-D3(BJ) against r²SCAN+rVV10": {"on_each_member's_sign": {"agree": 2, "disagree": 0}, "on_each_pair's_order": {"agree": 0, "disagree": 0, "too_close_to_tell": 1}, "mean_difference": -0.16, "mean_absolute_difference_as_percent_of_the_mean_size": 23.7, "mean_absolute_difference_in_changes_between_members_as_percent_of_their_mean_size": null}, "rev-vdW-DF2 against r²SCAN+rVV10": {"on_each_member's_sign": {"agree": 2, "disagree": 0}, "on_each_pair's_order": {"agree": 0, "disagree": 0, "too_close_to_tell": 1}, "mean_difference": -0.145, "mean_absolute_difference_as_percent_of_the_mean_size": 21.5, "mean_absolute_difference_in_changes_between_members_as_percent_of_their_mean_size": null}, "RPBE against r²SCAN+rVV10": {"on_each_member's_sign": {"agree": 2, "disagree": 0}, "on_each_pair's_order": {"agree": 0, "disagree": 0, "too_close_to_tell": 1}, "mean_difference": 0.455, "mean_absolute_difference_as_percent_of_the_mean_size": 67.4, "mean_absolute_difference_in_changes_between_members_as_percent_of_their_mean_size": null}}}, {"quantity": "the largest rise on the whole way from the reactants to the products, any desorption included, in eV", "methods_and_checks": ["Plane-wave PAW DFT on slabs in the DFT code, with no zero-point terms. A learned potential proposed the structures, r²SCAN+rVV10 converged them, and any other method is a single point on those. This sort of step missed our check against measurements. Against 3 measured activation energies of hydrides' and HCl's sticking on Si(001) and Ge(001), with zero-point terms added and the lowest of our mechanisms for each, r²SCAN+rVV10 was off by 0.33 eV on average (98% of their mean size), and too low in each. On the same structures the error was 0.26 eV (77%) in HSE06-D3(BJ), 0.21 eV (62%) in rev-vdW-DF2, 0.19 eV (57%) in RPBE. An apparent activation energy of sticking is only a rough measure of the saddle's energy from the gas. RPBE has no dispersion term, so can put a state that dispersion binds, as it does a large adsorbed molecule, far too high. The methods' agreement is therefore also counted without it."], "members": [{"member": "(000-1) with bilayer steps, at an atom of a step's edge and the lower terrace's nearest (bare Si and bare C)", "r²SCAN+rVV10": 0.69, "HSE06-D3(BJ)": 0.56, "rev-vdW-DF2": 0.54, "RPBE": 1.25}, {"member": "(0001) with bilayer steps, at an atom of a step's edge and the lower terrace's nearest (bare C and bare Si)", "r²SCAN+rVV10": 0.66, "HSE06-D3(BJ)": 0.47, "rev-vdW-DF2": 0.52, "RPBE": 1.37}], "agreement": {"margin": 0.03, "all methods but RPBE": {"on_each_member's_sign": {"agree": 2, "disagree": 0}, "on_each_pair's_order": {"agree": 0, "disagree": 0, "too_close_to_tell": 1}}, "all methods": {"on_each_member's_sign": {"agree": 2, "disagree": 0}, "on_each_pair's_order": {"agree": 0, "disagree": 1}}, "HSE06-D3(BJ) against r²SCAN+rVV10": {"on_each_member's_sign": {"agree": 2, "disagree": 0}, "on_each_pair's_order": {"agree": 0, "disagree": 0, "too_close_to_tell": 1}, "mean_difference": -0.16, "mean_absolute_difference_as_percent_of_the_mean_size": 23.7, "mean_absolute_difference_in_changes_between_members_as_percent_of_their_mean_size": null}, "rev-vdW-DF2 against r²SCAN+rVV10": {"on_each_member's_sign": {"agree": 2, "disagree": 0}, "on_each_pair's_order": {"agree": 0, "disagree": 0, "too_close_to_tell": 1}, "mean_difference": -0.145, "mean_absolute_difference_as_percent_of_the_mean_size": 21.5, "mean_absolute_difference_in_changes_between_members_as_percent_of_their_mean_size": null}, "RPBE against r²SCAN+rVV10": {"on_each_member's_sign": {"agree": 2, "disagree": 0}, "on_each_pair's_order": {"agree": 0, "disagree": 0, "too_close_to_tell": 1}, "mean_difference": 0.635, "mean_absolute_difference_as_percent_of_the_mean_size": 94.1, "mean_absolute_difference_in_changes_between_members_as_percent_of_their_mean_size": null}}}, {"quantity": "the saddle's energy from the gas, in eV", "methods_and_checks": ["Plane-wave PAW DFT on slabs in the DFT code, with no zero-point terms. A learned potential proposed the structures, r²SCAN+rVV10 converged them, and any other method is a single point on those. This sort of step missed our check against measurements. Against 3 measured activation energies of hydrides' and HCl's sticking on Si(001) and Ge(001), with zero-point terms added and the lowest of our mechanisms for each, r²SCAN+rVV10 was off by 0.33 eV on average (98% of their mean size), and too low in each. On the same structures the error was 0.26 eV (77%) in HSE06-D3(BJ), 0.21 eV (62%) in rev-vdW-DF2, 0.19 eV (57%) in RPBE. An apparent activation energy of sticking is only a rough measure of the saddle's energy from the gas. RPBE has no dispersion term, so can put a state that dispersion binds, as it does a large adsorbed molecule, far too high. The methods' agreement is therefore also counted without it."], "members": [{"member": "(000-1) with bilayer steps, at an atom of a step's edge and the lower terrace's nearest (bare Si and bare C)", "r²SCAN+rVV10": 0.36, "HSE06-D3(BJ)": 0.13, "rev-vdW-DF2": 0.21, "RPBE": 1.25}, {"member": "(0001) with bilayer steps, at an atom of a step's edge and the lower terrace's nearest (bare C and bare Si)", "r²SCAN+rVV10": 0.34, "HSE06-D3(BJ)": 0.06, "rev-vdW-DF2": 0.19, "RPBE": 1.37}], "agreement": {"margin": 0.03, "all methods but RPBE": {"on_each_member's_sign": {"agree": 2, "disagree": 0}, "on_each_pair's_order": {"agree": 0, "disagree": 0, "too_close_to_tell": 1}}, "all methods": {"on_each_member's_sign": {"agree": 2, "disagree": 0}, "on_each_pair's_order": {"agree": 0, "disagree": 1}}, "HSE06-D3(BJ) against r²SCAN+rVV10": {"on_each_member's_sign": {"agree": 2, "disagree": 0}, "on_each_pair's_order": {"agree": 0, "disagree": 0, "too_close_to_tell": 1}, "mean_difference": -0.255, "mean_absolute_difference_as_percent_of_the_mean_size": 72.9, "mean_absolute_difference_in_changes_between_members_as_percent_of_their_mean_size": null}, "rev-vdW-DF2 against r²SCAN+rVV10": {"on_each_member's_sign": {"agree": 2, "disagree": 0}, "on_each_pair's_order": {"agree": 0, "disagree": 0, "too_close_to_tell": 1}, "mean_difference": -0.15, "mean_absolute_difference_as_percent_of_the_mean_size": 42.9, "mean_absolute_difference_in_changes_between_members_as_percent_of_their_mean_size": null}, "RPBE against r²SCAN+rVV10": {"on_each_member's_sign": {"agree": 2, "disagree": 0}, "on_each_pair's_order": {"agree": 0, "disagree": 0, "too_close_to_tell": 1}, "mean_difference": 0.96, "mean_absolute_difference_as_percent_of_the_mean_size": 274.3, "mean_absolute_difference_in_changes_between_members_as_percent_of_their_mean_size": null}}}, {"quantity": "the adsorption energy, in eV", "methods_and_checks": ["Plane-wave PAW DFT on slabs in the DFT code, with no zero-point terms. A learned potential proposed the structures, r²SCAN+rVV10 converged them, and any other method is a single point on those. This sort of step missed our check against measurements. Against 3 measured activation energies of hydrides' and HCl's sticking on Si(001) and Ge(001), with zero-point terms added and the lowest of our mechanisms for each, r²SCAN+rVV10 was off by 0.33 eV on average (98% of their mean size), and too low in each. On the same structures the error was 0.26 eV (77%) in HSE06-D3(BJ), 0.21 eV (62%) in rev-vdW-DF2, 0.19 eV (57%) in RPBE. An apparent activation energy of sticking is only a rough measure of the saddle's energy from the gas. RPBE has no dispersion term, so can put a state that dispersion binds, as it does a large adsorbed molecule, far too high. The methods' agreement is therefore also counted without it."], "members": [{"member": "(000-1) with bilayer steps, at an atom of a step's edge and the lower terrace's nearest (bare Si and bare C)", "r²SCAN+rVV10": -0.33, "HSE06-D3(BJ)": -0.43, "rev-vdW-DF2": -0.33, "RPBE": 0.19}, {"member": "(0001) with bilayer steps, at an atom of a step's edge and the lower terrace's nearest (bare C and bare Si)", "r²SCAN+rVV10": -0.31, "HSE06-D3(BJ)": -0.4, "rev-vdW-DF2": -0.34, "RPBE": 0.18}], "agreement": {"margin": 0.03, "all methods but RPBE": {"on_each_member's_sign": {"agree": 2, "disagree": 0}, "on_each_pair's_order": {"agree": 0, "disagree": 0, "too_close_to_tell": 1}}, "all methods": {"on_each_member's_sign": {"agree": 0, "disagree": 2}, "on_each_pair's_order": {"agree": 0, "disagree": 0, "too_close_to_tell": 1}}, "HSE06-D3(BJ) against r²SCAN+rVV10": {"on_each_member's_sign": {"agree": 2, "disagree": 0}, "on_each_pair's_order": {"agree": 0, "disagree": 0, "too_close_to_tell": 1}, "mean_difference": -0.095, "mean_absolute_difference_as_percent_of_the_mean_size": 29.7, "mean_absolute_difference_in_changes_between_members_as_percent_of_their_mean_size": null}, "rev-vdW-DF2 against r²SCAN+rVV10": {"on_each_member's_sign": {"agree": 2, "disagree": 0}, "on_each_pair's_order": {"agree": 0, "disagree": 0, "too_close_to_tell": 1}, "mean_difference": -0.015, "mean_absolute_difference_as_percent_of_the_mean_size": 4.7, "mean_absolute_difference_in_changes_between_members_as_percent_of_their_mean_size": null}, "RPBE against r²SCAN+rVV10": {"on_each_member's_sign": {"agree": 0, "disagree": 2}, "on_each_pair's_order": {"agree": 0, "disagree": 0, "too_close_to_tell": 1}, "mean_difference": 0.505, "mean_absolute_difference_as_percent_of_the_mean_size": 157.8, "mean_absolute_difference_in_changes_between_members_as_percent_of_their_mean_size": null}}}, {"quantity": "the reaction energy, in eV", "methods_and_checks": ["Plane-wave PAW DFT on slabs in the DFT code, with no zero-point terms. A learned potential proposed the structures, r²SCAN+rVV10 converged them, and any other method is a single point on those. This sort of step missed our check against measurements. Against 3 measured activation energies of hydrides' and HCl's sticking on Si(001) and Ge(001), with zero-point terms added and the lowest of our mechanisms for each, r²SCAN+rVV10 was off by 0.33 eV on average (98% of their mean size), and too low in each. On the same structures the error was 0.26 eV (77%) in HSE06-D3(BJ), 0.21 eV (62%) in rev-vdW-DF2, 0.19 eV (57%) in RPBE. An apparent activation energy of sticking is only a rough measure of the saddle's energy from the gas. RPBE has no dispersion term, so can put a state that dispersion binds, as it does a large adsorbed molecule, far too high. The methods' agreement is therefore also counted without it."], "members": [{"member": "(000-1) with bilayer steps, at an atom of a step's edge and the lower terrace's nearest (bare Si and bare C)", "r²SCAN+rVV10": -2.87, "HSE06-D3(BJ)": -3.16, "rev-vdW-DF2": -2.83, "RPBE": -1.85}, {"member": "(0001) with bilayer steps, at an atom of a step's edge and the lower terrace's nearest (bare C and bare Si)", "r²SCAN+rVV10": -2.27, "HSE06-D3(BJ)": -2.64, "rev-vdW-DF2": -2.28, "RPBE": -1.07}], "agreement": {"margin": 0.03, "all methods but RPBE": {"on_each_member's_sign": {"agree": 2, "disagree": 0}, "on_each_pair's_order": {"agree": 1, "disagree": 0}}, "all methods": {"on_each_member's_sign": {"agree": 2, "disagree": 0}, "on_each_pair's_order": {"agree": 1, "disagree": 0}}, "HSE06-D3(BJ) against r²SCAN+rVV10": {"on_each_member's_sign": {"agree": 2, "disagree": 0}, "on_each_pair's_order": {"agree": 1, "disagree": 0}, "mean_difference": -0.33, "mean_absolute_difference_as_percent_of_the_mean_size": 12.8, "mean_absolute_difference_in_changes_between_members_as_percent_of_their_mean_size": 13.3}, "rev-vdW-DF2 against r²SCAN+rVV10": {"on_each_member's_sign": {"agree": 2, "disagree": 0}, "on_each_pair's_order": {"agree": 1, "disagree": 0}, "mean_difference": 0.015, "mean_absolute_difference_as_percent_of_the_mean_size": 1.0, "mean_absolute_difference_in_changes_between_members_as_percent_of_their_mean_size": 8.3}, "RPBE against r²SCAN+rVV10": {"on_each_member's_sign": {"agree": 2, "disagree": 0}, "on_each_pair's_order": {"agree": 1, "disagree": 0}, "mean_difference": 1.11, "mean_absolute_difference_as_percent_of_the_mean_size": 43.2, "mean_absolute_difference_in_changes_between_members_as_percent_of_their_mean_size": 30.0}}}]}